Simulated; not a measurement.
{"formula": "Sb2(SO4)3", "space_group": "R-3", "property": "effective masses", "method": {"name": "r²SCAN without spin–orbit coupling or phonons, as the bare bands' conductivity masses, averaged over each edge's carriers at 300 K", "program": "The DFT code and BoltzTraP2 26.3.1", "known_error": "We have no test on bands as narrow as its holes', whose masses depend strongly on the functional, and whose real carriers often hop as small polarons, while in our tests the electrons' masses of 12 semiconductors were 8% off HSE06's."}, "notes": ["A carrier's mass is the harmonic mean over directions.", "The distance to the next band is the least at one k-point, among the states within 0.1 eV of the edge.", "Spin–orbit coupling on its heavy atoms can change the masses markedly.", "Coordinates of k are in the reciprocal axes of the conventional cell.", "The remaining notes are on the crystal's structure and ground state.", "The gap in r²SCAN is typically 20 to 30% too narrow, by our tests.", "With spin–orbit coupling a gap in r²SCAN is usually too narrow, so it needn't be nearer the real one than the gap without."], "values": {"electron_mass_mₑ": 2.8, "electron_masses_by_direction_mₑ": {"in the ab plane": 2.9, "along c": 2.6}, "electron_density_of_states_mass_mₑ": 6.6, "effective_density_of_conduction_states_at_300_K_per_cm3": 4.3e+20, "conduction_bottom_at": "zone-boundary point k = (0, 0, 1.5)", "distance_to_the_next_conduction_band_eV": 0.0, "hole_mass_mₑ": 5.8, "hole_masses_by_direction_mₑ": {"in the ab plane": 6.3, "along c": 4.9}, "hole_density_of_states_mass_mₑ": 7.5, "effective_density_of_valence_states_at_300_K_per_cm3": 5.1e+20, "valence_top_at": "zone-boundary point k = (0, 0, 1.5)", "distance_to_the_next_valence_band_eV": 0.01}, "structure": {"cell": {"a": 9.461, "c": 20.737}, "sites": [["Sb", "6c", 0, 0, 0.1294], ["Sb", "6c", 0, 0, 0.3618], ["S", "18f", 0.0092, 0.2602, 0.2504], ["O", "18f", 0.0109, 0.7612, 0.0858], ["O", "18f", -0.008, 0.1757, 0.187], ["O", "18f", 0.0355, 0.5217, 0.0687], ["O", "18f", 0.0713, 0.8744, 0.6996]], "relaxed_in": "r²SCAN", "starting_structure": "a calculated one from the Alexandria database"}, "ground_state": {"method": "r²SCAN", "program": "dft", "energy_above_hull_meV_per_atom": 21, "magnetic_order": "none"}, "notes_on_the_results": {"notes": ["The remaining notes are on the crystal's structure and ground state.", "The crystal lies 21 meV per atom above another structure of this formula, one from OQMD in space group P2_1/c."]}, "run_times": {"this_property": ["r²SCAN single point with band energies, 5 runs (34 atoms, 3×3×3 k-mesh): from 10 s (bands at 18 k-points) to 83 s (bands at 320 k-points) on 16 vCPUs (Intel Xeon), summing to 4.6 min.", "BoltzTraP2, band interpolation and Boltzmann transport (34 atoms, 9 bands, 401 irreducible k-points): 4 s on 4 vCPUs (AMD EPYC).", "Together these used 74 vCPU-minutes."]}}